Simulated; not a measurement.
{"formula": "MgTe", "space_group": "F-43m", "property": "point defect", "of": {"defect": "Sc on Mg's site"}, "method": {"name": "r²SCAN+rVV10 supercell at one k-point, searched from several starting structures in PBEsol, corrected for its size, and set against HSE06's band edges", "program": "VASP 6.6.1, with our DFT code for the band edges and the permittivity, and pydefect 0.10.1 for the correction", "known_error": "Twenty donors' levels were 0.15 eV from measured ones on average, but the seven deeper than 0.1 eV were 0.4 off and the worst 1.4; formation energies were 0.5 eV off for Schottky and Frenkel pairs, nearly all in halides, and a like calculation of neutral oxygen vacancies was 0.8 eV off."}, "notes": ["Charges from +1 to −3 were calculated, in a supercell of 54 atoms whose images lie 13.7 Å apart. There, at one mean-value k-point, away from Γ, VASP relaxed 18 defect structures with PBEsol, and then, with r²SCAN+rVV10, the best at each charge that the defect held. A relaxation stops, often at its first step in the second functional, once it is predicted to gain under 4 meV more in the first or 8 meV in the second, and that gain is counted. One that runs out of steps may have up to 50 meV left. The size correction (after Kumagai and Oba) uses a static permittivity of 7.2.", "Where Sc has a partly filled d or f shell, its levels are less sure, since r²SCAN misplaces such a shell.", "The remaining notes are on the crystal's structure and ground state.", "The gap in r²SCAN+rVV10 is typically 20 to 30% too narrow, by our tests.", "With spin–orbit coupling a gap in r²SCAN+rVV10 is usually too narrow, so it needn't be nearer the real one than the gap without."], "caution": "Some of these results are doubtful; see the notes after them.", "structure": {"cell": {"a": 6.441}, "sites": [["Mg", "4a", 0, 0, 0], ["Te", "4c", 0.25, 0.25, 0.25]], "relaxed_in": "r²SCAN+rVV10", "starting_structure": "a calculated one from the Open Quantum Materials Database"}, "values": {"host_band_gap_eV": 3.33, "stable_charges": [1, 0], "transition_levels": [{"charges": "+1/0", "above_valence_band_eV": 2.46, "below_conduction_band_eV": 0.87}], "formation_energy_with_fermi_level_at_valence_band_top_eV": {"+1": -1.08, "0": 1.39, "-1": 4.92, "-2": 8.49}, "formation_energy_with_fermi_level_in_mid_gap_eV": 0.59, "growth_for_these_energies": {"favours_the_defect": "most", "chemical_potentials_from_elements_at_0_K_eV": {"Sc": -0.71, "Mg": 0.0}, "in_equilibrium_with": ["elemental Mg", "solid Sc₅Te₆ (structure by analogy)"]}, "unpaired_electrons": {"+1": 0, "0": 1}, "capture_of_a_carrier": {"charge_before": 0, "captures": "hole", "zero_phonon_line_eV": 2.46, "relaxation_energy_eV": 0.3, "mean_phonon_energy_meV": 25, "huang_rhys_factor": 12.1, "classical_barrier_to_nonradiative_capture_eV": 3.83, "emission_peak_if_radiative_eV": 2.16, "emission_width_at_300_K_eV": 0.31}}, "ground_state": {"method": "r²SCAN+rVV10", "program": "our DFT code", "energy_above_hull_meV_per_atom": 0, "magnetic_order": "none"}, "notes_on_the_results": {"notes": ["Aligned by the mean electrostatic potential, HSE06's valence-band top lies 0.27 eV below r²SCAN+rVV10's, and its conduction-band bottom 0.02 eV below r²SCAN+rVV10's, whose gap is 3.08 eV with the supercell's settings. These values leave out spin–orbit coupling, which narrows the ground state's gap by 0.26 eV. Unless it is said below, a deep level stays put while those edges move, so its depth changes by that edge's shift.", "No negative state was found to be stable in the gap (though the crossing (0/−1) lies only 0.20 eV inside the conduction band).", "At a charge of +1, it has 4 Te at 2.79 Å, where Mg had 4 Te at 2.79 Å. At a charge of 0, with one unpaired electron and 92% of the atoms' spin on one Sc, it has 4 Te at 2.89 Å, where Mg had 4 Te at 2.79 Å.", "At a charge of −1 it or the atoms near it can rearrange, but the best such structure that was found misses being stable by 0.20 eV where it comes nearest: it has 4 Te at 2.83 to 3.13 Å and 1 Mg at 3.35 Å, where Mg had 4 Te at 2.79 Å, and lies 0.5 Å off the site, and one Mg atom has moved 0.9 Å towards the defect's site.", "At a charge of 0 the defect can capture a hole from the valence-band top, which frees 2.46 eV. The atoms then move, by 2.8 amu^½ Å in mass-weighted distance, and give 0.30 eV to phonons, so the emission peaks at 2.16 eV. Of that relaxation, 0.10 eV is the correction for the cell's size, mostly for the ions' polarisation beyond it. The motion and its forces are only those within the cell. By the forces that set off that motion, the phonons' mean energy is 25 meV, and so the Huang–Rhys factor is 12. That makes the band 0.21 eV wide at half its height in the cold, and 0.31 eV at 300 K. The two states' parabolas cross 3.8 eV up, which is the classical barrier to capture without light. Any error in HSE06's gap passes into these energies. Stiff modes rule the phonons' mean energy, so the Huang–Rhys factor is a lower bound. In our tests in GaN, this method's emission peaks were 0.15 to 0.9 eV too low.", "With the Fermi level at the valence-band top, the formation energy is 13.13 eV at a charge of −3. By these runs that charge is never stable, and in a larger cell the defect may not keep it.", "With the Fermi level less than 1.08 eV above the valence-band top its energy is below zero, so it would form until it had pushed the Fermi level back.", "Only the nearest neighbours are listed, so longer bonds may be left out. HSE06 often makes so wide a gap too narrow, by a few tenths of an eV or, in the widest, by over 2 eV, so levels may lie further from one edge or both than is given, and one just inside the true gap may be missed. The edges' error also passes into the formation energies of charged states, and of those with a shallow or localised carrier."]}, "run_times": {"this_property": ["Our DFT code, r²SCAN single point, 2 runs (2 atoms): 3 s (5×5×5 k-mesh) and 4 s (8×8×8 k-mesh) on 4 vCPUs (Intel Xeon).", "Our DFT code, r²SCAN single point with band energies, 3 runs (2 atoms): from 3 s (5×5×5 k-mesh, bands at 11 k-points) to 6 s (7×7×7 k-mesh, bands at 4 k-points) on 4 vCPUs, summing to 13 s.", "Our DFT code, HSE06 single point (2 atoms, 4×4×4 k-mesh): 6 s on 16 vCPUs (AMD EPYC).", "Our DFT code, r²SCAN DFPT Γ-point phonons, permittivity and Born charges with their ground state (2 atoms, 5×5×5 k-mesh, further k-points of its own for the field's response): 11 s on 4 vCPUs (AMD EPYC).", "pydefect, finite-size charge corrections, 21 runs: 2 to 3 s each on 4 vCPUs, summing to 44 s.", "Its runs, timed or not, include those on the perfect crystal, and any on an element, but not those behind its hull of competing phases."]}}